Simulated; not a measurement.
{"formula": "CaRhIrGa2", "space_group": "I-4m2", "property": "relaxed structure and formation energy", "method": {"name": "r²SCAN", "program": "our DFT code", "known_error": "On alloys and other crystals with few anions or none in our tests, it missed measured formation enthalpies by 0.05 eV per atom and volumes by 1.5% on average. Its competing phases and elements may have used any of our builds. Put on one zero, their energies agreed within 0.13 meV per atom in nine of ten, but about one magnetic run in fifty ended in another state."}, "notes": ["A learned potential took the relaxation's first steps, and DFT finished it. No distortion of lower symmetry was looked for, except any that an order of spins or orbitals brings, so the crystal may be unstable against one.", "The values with spin–orbit coupling rest on a further run, with no atom moved. All the others leave it out. In our tests on six compounds, our DFT code and VASP differed by 0.01 eV per atom on average in the coupling's effect on the formation energy.", "The hull is built from a list of measured and predicted phases of these elements, in the same method. Most of those were relaxed by a learned potential and then loosely by DFT, which in a few left the potential's cell as it was.", "In our tests the cohesive energies of 22 transition metals missed by 0.4 eV per atom on average, and a compound carries its elements' errors in proportion.", "The states at the Fermi level are averaged over about 0.1 eV.", "The formation energy is relative to fcc Ca, fcc Rh, fcc Ir and α-Ga.", "Our list of phases has no other structure of this formula, so none was compared."], "values": {"formation_energy_eV_per_atom": -0.723, "energy_above_hull_meV_per_atom": 0, "cohesive_energy_eV_per_atom": 4.79, "band_gap_eV": 0.0, "states_at_fermi_level_per_eV_per_atom": 0.23, "unenhanced_sommerfeld_coefficient_mJ_per_K2_per_mol_of_atoms": 0.54, "density_g_per_cm3": 8.69, "volume_Å3_per_atom": 18.13, "magnetic_order": "none", "formation_energy_with_spin_orbit_eV_per_atom": -0.712, "band_gap_with_spin_orbit_eV": 0.0, "states_at_fermi_level_with_spin_orbit_per_eV_per_atom": 0.23, "dimensions_of_bonding": 3, "is_polar": false, "nearest_neighbours_Å": {"Ir–Ga": 2.45, "Rh–Ga": 2.45, "Ca–Rh": 3.27}, "neighbours": {"Ca": "4 Rh at 3.27 Å, 4 Ir at 3.27 Å and 8 Ga at 3.29 Å", "Rh": "4 Ga at 2.45 Å, 4 Ir at 3.03 Å and 4 Ca at 3.27 Å [distorted cuboctahedron]", "Ir": "4 Ga at 2.45 Å, 4 Rh at 3.03 Å and 4 Ca at 3.27 Å [distorted cuboctahedron]", "Ga": "2 Rh at 2.45 Å, 2 Ir at 2.45 Å, 1 Ga at 2.58 Å and 4 Ca at 3.29 Å"}, "lowest_mixture_of_other_formulas": [{"formula": "Ca2RhIr3Ga4", "space_group": "P-4m2", "share_of_atoms": 0.667, "formation_energy_eV_per_atom": -0.694, "structure_is_from": "Alexandria"}, {"formula": "CaRh2Ga2", "space_group": "I4/mmm", "share_of_atoms": 0.333, "formation_energy_eV_per_atom": -0.777, "structure_is_from": "OQMD"}], "energy_above_that_mixture_meV_per_atom": -2}, "structure": {"cell": {"a": 4.283, "c": 9.885}, "sites": [["Ca", "2a", 0, 0, 0], ["Rh", "2c", 0, 0.5, 0.25], ["Ir", "2d", 0, 0.5, 0.75], ["Ga", "4e", 0, 0, 0.3696]], "relaxed_in": "r²SCAN", "before_relaxation": {"source": "a calculated one from the Alexandria database", "space_group": "I-4m2", "cell": {"a": 4.312, "c": 10.004}, "sites": [["Ca", "2a", 0, 0, 0], ["Rh", "2c", 0, 0.5, 0.25], ["Ir", "2d", 0, 0.5, 0.75], ["Ga", "4e", 0, 0, 0.371]]}}, "notes_on_the_results": {"notes": ["The relaxed crystal is itself among the listed phases, one from Alexandria.", "No lower state came from starting with parallel spins.", "Its electrons could fill whole bands, but these overlap the next by at least 0.96 eV."]}, "run_times": {"relaxation_and_ground_state": ["The learned potential PET-MAD, first guess at the structure, which DFT may not use (5 atoms): 9 s on 4 vCPUs (AMD EPYC).", "Our DFT code, r²SCAN single point, 5 runs (5 atoms): from 7 s (400 k-points, light settings) to 13 s (972 k-points) on 4 vCPUs (AMD EPYC), summing to 52 s.", "Our DFT code, r²SCAN relaxation (5 atoms, 400 k-points, 5 steps): 14 s on 4 vCPUs (AMD EPYC).", "Our DFT code, r²SCAN single point with band energies (5 atoms, 512 k-points, bands at 210 k-points): 25 s on 4 vCPUs (AMD EPYC).", "Our DFT code, r²SCAN single point with density of states (5 atoms, 243 k-points, 1,944-point k-mesh for the density of states): 16 s on 4 vCPUs (AMD EPYC).", "Our DFT code, r²SCAN+SOC single point with density of states (5 atoms, 243 k-points, 1,944-point k-mesh for the density of states): 18 s on 16 vCPUs (AMD EPYC).", "Together these used 13 vCPU-minutes."]}}